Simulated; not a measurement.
{"formula": "Bi3SbTe6", "space_group": "R-3m", "property": "a dopant's or impurity's charge states, levels and formation energy", "of": {"defect": "N on Te's site", "site": ["Te", "6c", 0, 0, 0.2124]}, "series": ["Guests on Te's site in Bi3SbTe6 (R-3m)", "N on Te's site in different crystals"], "results": {"r²SCAN+rVV10": {"method": {"name": "r²SCAN+rVV10 supercell at one k-point, searched from several starting structures in PBEsol, corrected for its size, and set against HSE06's band edges, with the energies of the states that are stable or nearly so from a larger supercell of 120 atoms at four k-points", "program": "VASP 6.6.1 for the supercells and the alignment of the band edges, and our DFT code for the host's permittivities, gap in HSE06 and competing phases, with our own scripts for the search, the relaxations and the size correction", "known_error": "As it's run here, 23 levels of single acceptors were 0.20 eV from measured ones on average, or 48% of their mean depth, and mostly too deep. It gave no value for 1 more, which may be the harder ones. For impurities of all sorts it missed our pass mark in Ge, since it lacked over a fifth of the levels and it often mistook the change from one guest to another: 29 levels were 24% of the gap off on average, and mostly too high. The tests of the method as it's run here weren't blind: the calculation, and our rules for which values count, were refined after results on those cases had been seen, though nothing was fitted to them. With earlier builds and no larger supercell, a blind test missed our pass mark on 15 acceptors, whose depths were 0.20 eV from measured ones on average (75% of the mean depth), and mostly too large. Formation energies were checked only for 8 interstitial 3d metals in Si, and were 0.43 eV (16%) from measured ones on average, and mostly too low.", "formation_energies": "They are VASP's, all raised by 0.11 eV, which is our DFT code's difference from it on single points at a charge of −1, each with its own elements. That is because VASP's PAW files here are lighter."}, "values": {"host_band_gap_in_HSE06_eV": 0.7, "stable_charges": [0, -1], "transition_levels": [{"charges": "0/-1", "rests_on": "a hydrogen-like model with r²SCAN's band mass", "above_valence_band_eV": 0.0, "below_conduction_band_eV": 0.7, "kind": "shallow acceptor"}], "formation_energy_with_fermi_level_at_valence_band_top_eV": {"0": 3.69, "-1": 3.69}, "formation_energy_with_fermi_level_in_mid_gap_eV": 3.34, "growth_for_these_energies": {"favours_the_defect": "most", "chemical_potentials_from_elements_at_0_K_eV": {"N": -1.03, "Te": -0.22}, "in_equilibrium_with": ["N₂ gas at 1000 K and 1 bar", "elemental Sb", "solid Sb₂Te₃ from the Materials Project"]}}, "bader_charges": {"method": "Bader's partition of r²SCAN+rVV10's density in our DFT code, on VASP's structures and spins, in units of e. They are usually much smaller than formal charges.", "by_the_cell's_charge": {"−1": {"guest": -1.32, "atom_that_it_replaces": -0.43, "nearest_neighbours": [{"element": "Bi", "count": 3, "mean_charge": 1.0, "in_the_perfect_crystal": 0.75}]}}}, "second_code": {"method": "Our DFT code repeated the stable states in r²SCAN+rVV10 as single points on VASP's structures and spins, with its own PAW files and its own energies of the elements. It then searched each for a lower electronic state, with the spin free and the atoms held. The structures, the band edges, any change in a larger supercell and any hydrogen-like estimate are taken from the first calculation, so those aren't checked.", "formation_energy_from_the_elements_in_mid_gap": {"VASP_eV": 2.42, "dft_eV": 2.53, "difference_as_percent": 4.5}, "search_by_charge": {"−1": "It found no state more than 0.05 eV lower."}}}, "HSE06": {"method": {"name": "HSE06 supercell at one k-point, with the atoms relaxed from where r²SCAN+rVV10 left them after a search in PBEsol, and corrected for its size, with r²SCAN+rVV10's changes of energy in a larger supercell of 120 atoms at four k-points", "program": "Our DFT code, after the semilocal runs in VASP 6.6.1, with our own scripts for the search, the relaxations and the size correction", "known_error": "As it's run here, 22 levels of single acceptors were 0.12 eV from measured ones on average, or 29% of their mean depth. It gave no value for 2 more, which may be the harder ones. For impurities of all sorts it missed our pass mark in Ge, since it lacked over a fifth of the levels and it often mistook the change from one guest to another: 30 levels were 24% of the gap off on average, and mostly too high. The tests of the method as it's run here weren't blind: the calculation, and our rules for which values count, were refined after results on those cases had been seen, though nothing was fitted to them."}, "values": {"host_band_gap_eV": 0.72, "stable_charges": [0, -1], "transition_levels": [{"charges": "0/-1", "rests_on": "a hydrogen-like model with r²SCAN's band mass", "above_valence_band_eV": 0.0, "below_conduction_band_eV": 0.72, "kind": "shallow acceptor"}]}}, "DD-RSH-CAM": {"method": {"name": "DD-RSH-CAM supercell at one k-point, with the atoms relaxed from where r²SCAN+rVV10 left them after a search in PBEsol, and corrected for its size, with r²SCAN+rVV10's changes of energy in a larger supercell of 120 atoms at four k-points", "program": "Our DFT code, after the semilocal runs in VASP 6.6.1, with our own scripts for the search, the relaxations and the size correction", "known_error": "As it's run here, 20 levels of single acceptors were 0.53 eV from measured ones on average, or 122% of their mean depth, and mostly too deep. We count that as a miss. It gave no value for 4 more, which may be the harder ones. For impurities of all sorts it missed our pass mark in Ge, since it lacked over a fifth of the levels and it often mistook the change from one guest to another: 30 levels were 23% of the gap off on average, and mostly too high. The tests of the method as it's run here weren't blind: the calculation, and our rules for which values count, were refined after results on those cases had been seen, though nothing was fitted to them."}, "values": {"host_band_gap_eV": 0.56, "stable_charges": [0, -1], "transition_levels": [{"charges": "0/-1", "rests_on": "a hydrogen-like model with r²SCAN's band mass", "above_valence_band_eV": 0.0, "below_conduction_band_eV": 0.56, "kind": "shallow acceptor"}]}}}, "agreement": "The functionals r²SCAN+rVV10, HSE06 and DD-RSH-CAM agree that this defect can turn negative (an acceptor level), and that it is stable at a charge of 0 and −1. A level counts here however deep it is, and needn't dope the crystal. The one level that can be compared is (0/−1): r²SCAN+rVV10, HSE06 and DD-RSH-CAM make it shallow by the same hydrogen-like model, and differ by under 1% of the gap. These results aren't independent: the hybrids start from r²SCAN+rVV10's structures and spins, or from each other's, and try no other charge, and r²SCAN+rVV10 takes HSE06's band edges.", "formation_energy_from_the_elements_in_mid_gap": {"about": "The guest comes from its element at 0 K, and any atom that it replaces returns to its own, so no compound limits their chemical potentials. The Fermi level is in the middle of HSE06's gap, and each method has its own lowest charge there. The elements have r²SCAN's structures and magnetic orders in each method, but for weak moments and moves worth under 0.05 eV, and any change that r²SCAN found in a larger supercell is added in each. Unless it's noted otherwise, the r²SCAN and rev-vdW-DF2 values are VASP's, shifted by our DFT code's difference from it on single points in r²SCAN. The HSE06 value comes from the same code and supercells as its levels, with no dispersion forces. The rev-vdW-DF2 value comes from single points in VASP on r²SCAN's structures and spins, at each charge within 0.5 eV of the lowest in r²SCAN. HSE06's and rev-vdW-DF2's formation energies haven't been checked against measurements.", "r²SCAN+rVV10": {"program": "VASP, shifted towards our DFT code", "charge": -1, "energy_eV": 2.53}, "HSE06": {"program": "our DFT code", "charge": -1, "energy_eV": 2.77, "by_charge_with_fermi_level_at_valence_band_top_eV": {"−1": 3.13}}, "rev-vdW-DF2": {"program": "VASP, shifted towards our DFT code", "charge": -1, "energy_eV": 2.43}, "agreement": {"on_the_sign": "they agree", "spread_eV": 0.34, "spread_as_percent_of_the_mean_size": 13}}, "explaining_quantities": {"about": "These are for the first supercell, and the charges that came out stable, except those whose energy is only an estimate. Each functional relaxes from the last one's structure, and stops once it's predicted to gain under 8 meV more (16 in r²SCAN, after its first step), so distances may be a few hundredths of an Å off its own minimum, or still the last one's. One k-point can split bonds that should be equal, by as much as 6% for a soft centre in a narrow gap, and so a splitting of that size doesn't show a real distortion. A guest's move off its site may be false too. Orbitals are Kohn–Sham ones at the supercell's one k-point, which misses the band edges, and count from that functional's own valence-band top with no correction for the cell's charge, so they aren't transition levels. The nearest atoms needn't all be bonded.", "host_band_edges_on_r²SCAN+rVV10's_structure_with_the_mean_potentials_aligned": {"r²SCAN+rVV10": {"valence_band_top_eV": 0.0, "conduction_band_bottom_eV": 0.53}, "HSE06": {"valence_band_top_eV": -0.16, "conduction_band_bottom_eV": 0.54}}, "host_static_permittivity_in_r²SCAN_principal_values": [25.4, 127.7, 127.7], "r²SCAN+rVV10": {"moments_and_shares": "within VASP's atomic spheres", "nearest_atoms_of_the_replaced_atom_Å": {"Bi": [3.07, 3.07, 3.08]}, "by_charge": {"-1": {"nearest_atoms_Å": {"Bi": [2.24, 2.25, 2.25]}, "guest_off_its_site_Å": 1.01, "largest_move_of_a_host_atom_Å": 0.39, "the_cell's_moment_μB": 0, "highest_filled_orbital": {"eV": -0.38, "percent_on_the_guest": 0}, "lowest_empty_orbital": {"eV": 0.91, "percent_on_the_guest": 2}}}}, "HSE06": {"moments_and_shares": "Hirshfeld's and Voronoi's, in our DFT code", "nearest_atoms_of_the_replaced_atom_Å": {"Bi": [3.06, 3.06, 3.06]}, "by_charge": {"-1": {"nearest_atoms_Å": {"Bi": [2.23, 2.23, 2.24]}, "guest_off_its_site_Å": 1.0, "largest_move_of_a_host_atom_Å": 0.41, "the_cell's_moment_μB": 0, "highest_filled_orbital": {"eV": -0.36, "percent_on_the_guest": 0}, "lowest_empty_orbital": {"eV": 1.16, "percent_on_the_guest": 2}}}}, "DD-RSH-CAM": {"moments_and_shares": "Hirshfeld's and Voronoi's, in our DFT code", "nearest_atoms_of_the_replaced_atom_Å": {"Bi": [3.07, 3.07, 3.07]}, "by_charge": {"-1": {"nearest_atoms_Å": {"Bi": [2.23, 2.23, 2.24]}, "guest_off_its_site_Å": 1.01, "largest_move_of_a_host_atom_Å": 0.41, "the_cell's_moment_μB": 0, "highest_filled_orbital": {"eV": -0.4, "percent_on_the_guest": 0}, "lowest_empty_orbital": {"eV": 1.0, "percent_on_the_guest": 3}}}}}, "structure": {"host": {"relaxed_in": "r²SCAN+rVV10", "relaxed_by": "our DFT code", "cell": {"a": 8.738, "c": 31.27}, "sites": [["Bi", "18h", 0.1658, 0.8342, 0.7317], ["Sb", "6c", 0, 0, 0.3973], ["Te", "3a", 0, 0, 0], ["Te", "6c", 0, 0, 0.2124], ["Te", "9e", 0.5, 0, 0], ["Te", "18h", 0.162, 0.838, 0.5479]], "starting_structure": "an ordered model of a disordered alloy, made by putting other elements into a structure from the Materials Project or the Crystallography Open Database and relaxing it with the learned potential PET-OMat"}, "defect_in_r²SCAN+rVV10": {"supercell_vectors_Å": [[-4.369, -2.523, -10.423], [8.738, 5.045, -10.423], [0.0, -15.135, 0.0]], "the_16_nearest_atoms_from_the_guest_by_charge_Å": {"-1": [["Bi", -1.84, 1.05, 0.74], ["Bi", -0.01, -2.12, 0.73], ["Bi", 1.84, 1.06, 0.75], ["Te", -0.01, 2.57, 2.88], ["Te", 2.22, -1.3, 2.88], ["Te", -2.24, -1.3, 2.89], ["Te", 2.21, -3.66, -0.94], ["Te", -2.06, 3.74, -0.94], ["Te", 4.29, -0.08, -0.93], ["Te", 2.07, 3.75, -0.93], ["Te", -4.29, -0.09, -0.94], ["Te", -2.23, -3.68, -0.93], ["Te", 2.23, -1.27, -3.85], ["Te", 0.02, 2.56, -3.86], ["Te", -2.22, -1.28, -3.86], ["Sb", -0.02, -0.02, 4.88]]}}}, "notes": {"on all the methods": ["Charges from +3 to −3 were calculated, in a supercell of 60 atoms whose images lie 11.6 Å apart. There, at one mean-value k-point, away from Γ, VASP relaxed 124 defect structures with PBEsol, and then, with r²SCAN+rVV10, the best at each charge that the defect held. A relaxation stops, often at its first step in the second functional, once it is predicted to gain under 4 meV more in the first or 8 meV in the second (16 after its first step), and that gain is counted. One that runs out of steps may have up to 50 meV left. The size correction (after Kumagai and Oba) uses a static permittivity of 25 to 128 by axis. Of the structures in PBEsol, 4 began from random distortions on the reported site, at a charge of −1. Where PBEsol left other forms near the best there, the lowest few were relaxed in r²SCAN+rVV10 too. Last, one in PBEsol began from the best structure of a nearby charge. That stage found no clearly lower state that is counted. Each of three sites of Te had its own search through the charges. The numbers here are for the site Te2, on which the defect costs least in r²SCAN+rVV10, to within 0.05 eV, at a charge of −1. Of the four sites that Te has, only three were calculated.", "The levels on the other sites are only for information, and are from r²SCAN+rVV10's energies in the first supercell, counted from HSE06's valence-band top. On Te3 it costs 0.39 eV more in mid-gap, and has (0/−1) not settled; (−1/−5) unsettled at 0.51 eV. On Te1 it costs 0.62 eV more in mid-gap, and has (0/−1) not settled; (−1/−3) unsettled at 0.50 eV; (−3/−5) unsettled at 0.58 eV. So a lower state on another site may have been missed.", "Only the nearest neighbours are listed, so longer bonds may be left out.", "An element's sites are numbered in the order in which the structure lists them.", "Every value leaves out spin–orbit coupling, which in r²SCAN+rVV10 narrows the host's gap by 0.46 eV (84%).", "The host was relaxed with its symmetry kept. On a coarser k-mesh that both codes took, VASP's gap with the supercell's PAW files differs from our DFT code's in HSE06 by −0.063 eV (−9.0%), and in DD-RSH-CAM by −0.051 eV (−9.0%). The conduction-band bottom is set by our DFT code's gap, so depths below it from VASP's cells would change by as much against VASP's own.", "DD-RSH-CAM's share of exact exchange comes from the electronic permittivity in r²SCAN, and wasn't made self-consistent. Fitted to the screening in the random-phase approximation on r²SCAN's bands, its inverse range is 1.16 Å⁻¹.", "Spin–orbit coupling closes the host's gap in r²SCAN, or nearly does, and may invert its bands, so that gap's change may understate how far the edges move.", "The search can still miss a lower structure. In 91 settled defects of a random sample, twelve further random starting structures at each charge that they held lowered the least energy at some Fermi level by over 0.1 eV in 11, in r²SCAN's first supercell. The median of those falls was 0.4 eV (17% of the gap), and the largest 1.9 eV. Counting unstable charges too, 27 of 424 states fell by over 0.1 eV. This record's values include no such further random structures.", "To scale any error here, 0.1 eV is 14% of this crystal's gap in HSE06. The tests and other runs of ours that the methods' notes cite mostly used earlier builds of the programs."], "on r²SCAN+rVV10": ["Aligned by the mean electrostatic potential, HSE06's valence-band top lies 0.16 eV below r²SCAN+rVV10's, and its conduction-band bottom level with r²SCAN+rVV10's, whose gap is 0.53 eV with the supercell's settings. Unless it is said below, a deep level stays put while those edges move, so its depth changes by that edge's shift.", "With r²SCAN+rVV10, VASP also relaxed the states that are stable or nearly so in a larger supercell, of 120 atoms whose images lie 16.9 Å apart, and corrected them likewise. That changed their energies by −0.12 eV at −1. In that cell they and the perfect crystal were last relaxed with four k-points in place of one, which by itself changed their energies by up to 0.08 eV. The results include those changes, while the structures are the first cell's. Any other charge takes the change of the nearest one that was repeated. Counting from the valence-band top, the first cell alone gave (0/−1) shallow, under 0.01 eV from the valence-band top by a hydrogen-like model. A still larger cell might move the formation energy by up to as much again, either way.", "The level (0/−1) is shallow: no deeper state of its hole was found by a search that began in PBEsol, and a hydrogen-like model with a calculated band mass of 0.2 free-electron masses binds it by under 0.01 eV.", "At a charge of −1, it has 3 Bi at 2.25 Å, where Te had 3 Bi at 3.06 Å, and lies 1.0 Å off the site.", "These energies put the crystal 1 meV per atom above its competing phases of other formulas, which is within the functional's error, so it is taken as level with them, which narrows the chemical potentials' range or fixes them.", "With the Fermi level at the valence-band top, the formation energy is 4.49 eV at a charge of +3, 4.65 eV at +2 and 4.75 eV at +1. By these runs those charges are never stable, and in a larger cell the defect may not keep them.", "N₂ is taken as no richer than at 1000 K and 1 bar, and all else is at 0 K.", "The chemical potentials rest on energies at 0 K in r²SCAN+rVV10, by our DFT code, of the elements, the host and any competing phases, each relaxed within its symmetry and searched for lower magnetic states in small cells. Those phases were picked from lists of known and predicted crystals by earlier calculations and learned potentials' estimates, so one may have been missed. Unmeasured cells that seem to be only the host with a little of the guest weren't counted."], "on HSE06": ["Our DFT code then relaxed the perfect cell and six of the defect's structures in HSE06, on the same lattice but without dispersion forces. The perfect cell's atoms moved by up to 0.04 Å, which gained 0.05 eV, and the defect's structures were given the same moves beforehand. The valence-band top and the gap of 0.72 eV are HSE06's by our DFT code for the crystal's own cell, whose atoms were relaxed likewise, but on a k-mesh and with its symmetry kept. That widened the gap by 0.02 eV.", "At each structure's end our DFT code searched for a lower electronic state, with the net spin free. The atoms were held in that search, so it can miss a state that is lower only once they have moved. For the states that count it found none more than 0.03 eV lower.", "With r²SCAN+rVV10, VASP also relaxed the states that are stable or nearly so in a larger supercell, of 120 atoms whose images lie 16.9 Å apart, and corrected them likewise. That changed their energies by −0.12 eV at −1. In that cell they and the perfect crystal were last relaxed with four k-points in place of one, which by itself changed their energies by up to 0.08 eV. HSE06 wasn't run in that cell, and its energies at those charges are given the same changes. Any other charge takes the change of the nearest one that was repeated.", "As the Fermi level rises through the gap, the defect's charge goes from 0 to −1. (0/−1) is shallow: no deeper state of its hole was found, and a hydrogen-like model with a calculated band mass of 0.2 free-electron masses binds it by under 0.01 eV. No positive state was found to be stable in the gap (though the crossing (+3/−1) lies only 0.15 eV inside the valence band).", "Counting from the valence-band top, the study from r²SCAN+rVV10's energies, in HSE06's gap of 0.70 eV on r²SCAN's structure, has (0/−1) shallow, under 0.01 eV from the valence-band top by a hydrogen-like model.", "At a charge of −1, it has 3 Bi at 2.23 Å, where Te had 3 Bi at 3.04 Å, and lies 1.0 Å off the site.", "At a charge of +3 it can rearrange, but the best such structure that was found misses being stable by 0.59 eV where it comes nearest: it has 1 Te at 2.08 Å and 3 Bi at 2.41 to 2.49 Å, where Te had 3 Bi at 3.04 Å, and lies 0.9 Å off the site, and one Te atom has moved 2.7 Å towards the defect's site.", "The defect's own relaxation in HSE06 gained 0.10 eV at +3, 0.11 eV at +2, 0.12 eV at +1, 0.11 eV at 0 and 0.01 eV at −1.", "These further numbers aren't settled. Another state at a charge of 0 isn't counted, since some of the charge is in a band. If it is counted, then by HSE06's own states, at +3, +2, +1, 0 and −1, (0/−1) lies 0.26 eV inside the valence band. The energy of so spread a hole depends on the cell. At its one k-point, the perfect crystal's highest filled level lies 0.39 eV below the valence-band top, and the hole gains up to 0.06 eV by exchange with itself.", "A shallow level's depth isn't the hybrid's own, since the model takes the mass and permittivity that the study in r²SCAN used."], "on DD-RSH-CAM": ["Our DFT code then relaxed the perfect cell and six of the defect's structures in DD-RSH-CAM, on the same lattice but without dispersion forces. The perfect cell's atoms moved by up to 0.02 Å, which gained 0.01 eV, and the defect's structures were given the same moves beforehand. The valence-band top and the gap of 0.56 eV are DD-RSH-CAM's by our DFT code for the crystal's own cell, whose atoms were relaxed likewise, but on a k-mesh and with its symmetry kept. That hardly changed the gap. DD-RSH-CAM's share of exact exchange falls from 100% at short range to 4% at long range, which is the inverse of the crystal's electronic permittivity, and is half way between at 0.4 Å.", "At each structure's end our DFT code searched for a lower electronic state, with the net spin free. The atoms were held in that search, so it can miss a state that is lower only once they have moved. For the states that count it found none more than 0.03 eV lower.", "With r²SCAN+rVV10, VASP also relaxed the states that are stable or nearly so in a larger supercell, of 120 atoms whose images lie 16.9 Å apart, and corrected them likewise. That changed their energies by −0.12 eV at −1. In that cell they and the perfect crystal were last relaxed with four k-points in place of one, which by itself changed their energies by up to 0.08 eV. DD-RSH-CAM wasn't run in that cell, and its energies at those charges are given the same changes. Any other charge takes the change of the nearest one that was repeated.", "As the Fermi level rises through the gap, the defect's charge goes from 0 to −1. (0/−1) is shallow: no deeper state of its hole was found, and a hydrogen-like model with a calculated band mass of 0.2 free-electron masses binds it by under 0.01 eV. No positive state was found to be stable in the gap (though the crossing (+3/−1) lies only 0.28 eV inside the valence band).", "Counting from the valence-band top, the study from r²SCAN+rVV10's energies, in HSE06's gap of 0.7 eV, has (0/−1) shallow, under 0.01 eV from the valence-band top by a hydrogen-like model.", "At a charge of −1, it has 3 Bi at 2.23 Å, where Te had 3 Bi at 3.05 Å, and lies 1.0 Å off the site.", "The defect's own relaxation in DD-RSH-CAM gained 0.04 eV at +3, 0.05 eV at +2, 0.06 eV at +1, 0.05 eV at 0 and 0.02 eV at −1.", "These further numbers aren't settled. Another state at a charge of 0 isn't counted, since some of the charge is in a band. If it is counted, then by DD-RSH-CAM's own states, at +3, +2, +1, 0 and −1, (0/−1) lies 0.31 eV inside the valence band. The energy of so spread a hole depends on the cell. At its one k-point, the perfect crystal's highest filled level lies 0.43 eV below the valence-band top, and the hole gains up to 0.06 eV by exchange with itself.", "A shallow level's depth isn't the hybrid's own, since the model takes the mass and permittivity that the study in r²SCAN used."]}, "run_times": ["HSE06 single point, with a search for lower states, in our DFT code (60 atoms): 1,757 s on 8 vCPUs (Intel Xeon).", "HSE06 relaxation, with a search for lower states, in our DFT code, 7 runs (60 atoms): 611 to 3,335 s each on 8 vCPUs (AMD EPYC, Intel Xeon).", "HSE06 band edges of the host in our DFT code, 2 runs (20 atoms): 75 to 80 s each on 16 vCPUs (AMD EPYC, Intel Xeon).", "HSE06 relaxation of the host's own cell in our DFT code (20 atoms): 63 s on 8 vCPUs (AMD EPYC).", "DD-RSH-CAM single point, with a search for lower states, in our DFT code (60 atoms): 776 s on 8 vCPUs (AMD EPYC).", "DD-RSH-CAM relaxation, with a search for lower states, in our DFT code, 7 runs (60 atoms): 660 to 2,523 s each on 8 vCPUs (AMD EPYC, Intel Xeon).", "DD-RSH-CAM band edges of the host in our DFT code, 2 runs (20 atoms): 92 to 110 s each on 16 vCPUs (AMD EPYC, Intel Xeon).", "DD-RSH-CAM relaxation of the host's own cell in our DFT code (20 atoms): 223 s on 8 vCPUs (Intel Xeon).", "HSE06 single point of a reference in our DFT code, 2 runs (2 to 3 atoms): 8 to 46 s each on 8 vCPUs (AMD EPYC).", "r²SCAN+rVV10 single point, with a search for lower states, in our DFT code, 2 runs (60 atoms): 95 to 310 s each on 8 vCPUs (AMD EPYC, Intel Xeon).", "r²SCAN+rVV10 single point of a reference in our DFT code, 2 runs (2 to 3 atoms): 3 to 7 s each on 8 vCPUs (AMD EPYC)."]}